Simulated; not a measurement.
{"formula": "Ba2Ta2S7", "space_group": "C2/m", "property": "spin–orbit splittings at the band edges", "method": {"name": "r²SCAN with spin–orbit coupling", "program": "dft", "known_error": "In our tests on 11 semiconductors with no atom heavier than tellurium, r²SCAN's split-off energies were typically 5% under the measured ones (in Carrier and Wei, arXiv:cond-mat/0403409), while its gaps are usually too narrow, and its spin splittings have had only one test against measurement (Sakano et al., arXiv:1205.3005)."}, "notes": ["The bands, and so the gap, were made self-consistent with spin–orbit coupling, with no atom moved.", "The crystal has an inversion, which with time reversal keeps every level twofold, so no band's spins are split.", "Coordinates of k are in the reciprocal axes of the conventional cell.", "The remaining notes are on the crystal's structure and ground state.", "The gap in r²SCAN+rVV10 is typically 20 to 30% too narrow, by our tests."], "structure": {"cell": {"a": 9.926, "b": 11.473, "c": 6.302, "beta": 100}, "sites": [["Ba", "4g", 0, 0.2756, 0], ["Ta", "4i", 0.2277, 0, 0.4418], ["S", "2c", 0, 0, 0.5], ["S", "4i", 0.3703, 0, 0.7576], ["S", "8j", 0.2348, 0.3398, 0.7443]], "relaxed_in": "r²SCAN+rVV10", "starting_structure": "a calculated one from the Alexandria database"}, "values": {"r²SCAN_gap_without_the_coupling_eV": 2.18, "r²SCAN_gap_with_the_coupling_eV": 2.14, "valence_top_at": "zone-boundary point k = (0, 0, 0.5)", "conduction_bottom_at": "zone-boundary point k = (0, 1, 0.5)", "valence_spin_splitting_meV": 0, "valence_spin_splitting_coefficient_α_eV_Å": 0, "conduction_spin_splitting_meV": 0, "conduction_spin_splitting_coefficient_α_eV_Å": 0}, "ground_state": {"method": "r²SCAN+rVV10", "program": "dft", "energy_above_hull_meV_per_atom": 178, "magnetic_order": "none"}, "notes_on_the_results": {"notes": ["Without the coupling, neither edge is a threefold level that lies clear of the other bands, so no split-off energy is given."]}, "run_times": {"this_property": ["r²SCAN single point, 2 runs (11 atoms): 6 s (24 k-points) and 13 s (120 k-points) on 4 vCPUs (AMD EPYC).", "r²SCAN single point with band energies (11 atoms, 24 k-points, bands at 92 k-points): 9 s on 16 vCPUs (AMD EPYC).", "r²SCAN single point with band energies (11 atoms, 24 k-points, bands at 21 k-points): 10 s on 4 vCPUs (AMD EPYC).", "r²SCAN+SOC single point with band energies (11 atoms, 24 k-points, with a search for the band edges over many further k-points): 13 s on 16 vCPUs (AMD EPYC).", "Together these used 7.8 vCPU-minutes."]}}